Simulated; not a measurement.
{"formula": "Ge5Si11", "space_group": "P1", "property": "point defect", "of": {"defect": "In on Ge's site", "site": ["Ge", "1a", 0.4946, 0.4347, 0.6924]}, "method": {"name": "r²SCAN supercell at one k-point, searched from several starting structures in PBEsol, corrected for its size, and set against HSE06's band edges", "program": "VASP 6.6.1, with our DFT code for the band edges and the permittivity, and pydefect 0.10.1 for the correction", "known_error": "Twenty-four acceptors' levels were 0.26 eV from measured ones on average, and mostly too deep; formation energies were 0.5 eV off for Schottky and Frenkel pairs, nearly all in halides, and a like calculation of neutral oxygen vacancies was 0.8 eV off."}, "notes": ["Only the nearest neighbours are listed, so longer bonds may be left out."], "values": {"host_band_gap_eV": 1.08, "stable_charges": [0, -1], "transition_levels": [{"charges": "0/-1", "above_valence_band_eV": 0.03, "below_conduction_band_eV": 1.05, "kind": "shallow acceptor"}], "formation_energy_with_fermi_level_at_valence_band_top_eV": {"0": 1.39, "-1": 1.42}, "formation_energy_with_fermi_level_in_mid_gap_eV": 0.88, "growth_for_these_energies": {"favours_the_defect": "most", "chemical_potentials_from_elements_at_0_K_eV": {"In": 0.0, "Ge": 0.0}, "in_equilibrium_with": ["the phases into which the crystal would decompose, in its place", "elemental In", "elemental Si"]}}, "structure": {"cell": {"a": 6.746, "b": 10.303, "c": 10.304, "alpha": 81.78, "beta": 83.73, "gamma": 70.9}, "sites": [["Ge", "1a", 0, 0, 0], ["Ge", "1a", 0.0012, 0.2508, 0.2502], ["Ge", "1a", 0.0026, 0.8747, 0.3741], ["Ge", "1a", 0.3693, 0.6746, 0.7389], ["Ge", "1a", 0.3714, 0.4253, 0.4812], ["Ge", "1a", 0.3719, 0.0438, 0.6136], ["Ge", "1a", 0.4946, 0.4347, 0.6924], ["Ge", "1a", 0.5025, 0.1852, 0.4356], ["Ge", "1a", 0.8723, 0.7317, 0.5513], ["Ge", "1a", 0.8784, 0.3564, 0.674], ["Si", "1a", 0.0007, 0.6251, 0.1264], ["Si", "1a", 0.0001, 0.375, 0.8794], ["Si", "1a", 0.3711, 0.2931, 0.8656], ["Si", "1a", 0.3738, 0.547, 0.1103], ["Si", "1a", 0.3793, 0.17, 0.2312], ["Si", "1a", 0.3799, 0.7965, 0.3584], ["Si", "1a", 0.379, 0.9192, 0.9876], ["Si", "1a", 0.4967, 0.8105, 0.562], ["Si", "1a", 0.4994, 0.3132, 0.0637], ["Si", "1a", 0.4984, 0.0608, 0.8182], ["Si", "1a", 0.5018, 0.9369, 0.188], ["Si", "1a", 0.502, 0.5654, 0.3093], ["Si", "1a", 0.5016, 0.6868, 0.9424], ["Si", "1a", 0.8707, 0.2367, 0.0467], ["Si", "1a", 0.8692, 0.9836, 0.7971], ["Si", "1a", 0.8729, 0.8577, 0.1716], ["Si", "1a", 0.8732, 0.4874, 0.2966], ["Si", "1a", 0.874, 0.608, 0.9261], ["Si", "1a", 0.878, 0.1089, 0.4239], ["Si", "1a", 0.9922, 0.7503, 0.7564], ["Si", "1a", 0.9958, 0.4991, 0.4983], ["Si", "1a", 0.9956, 0.1209, 0.6269]], "relaxed_in": "r²SCAN", "starting_structure": "a calculated one from the Open Quantum Materials Database"}, "ground_state": {"method": "r²SCAN", "program": "our DFT code", "energy_above_hull_meV_per_atom": 7, "magnetic_order": "none"}, "notes_on_the_results": {"notes": ["Charges from +1 to −1 were calculated, in a supercell of 64 atoms whose images lie 10.3 Å apart. There, at one mean-value k-point, away from Γ, VASP relaxed eight defect structures with PBEsol, and then, with r²SCAN, the best at each charge that the defect held. A relaxation stops, often at its first step in the second functional, once it is predicted to gain under 4 meV more in the first or 8 meV in the second, and that gain is counted. One that runs out of steps may have up to 50 meV left. The size correction (after Kumagai and Oba) uses a static permittivity of 12.6 to 12.7 by axis. Of three sites it is on the one that is lowest at a charge of −1, by 0.15 and 0.16 eV in PBEsol. Its other charges were started only there, and on another site its levels may differ. Of the ten sites that Ge has, only three were calculated.", "Aligned by the mean electrostatic potential, HSE06's valence-band top lies 0.22 eV below r²SCAN's, and its conduction-band bottom 0.11 eV above r²SCAN's, whose gap is 0.75 eV with the supercell's settings. Unless it is said below, a deep level stays put while those edges move, so its depth changes by that edge's shift.", "The level (0/−1) is shallow: no deeper state of its hole was found by a search that began in PBEsol, and a hydrogen-like model with a calculated band mass of 0.36 free-electron masses binds it by roughly 0.03 eV.", "At a charge of −1, it has 1 Si at 2.53 Å and 3 Ge at 2.55 Å, where Ge had 1 Si at 2.39 Å and 3 Ge at 2.44 Å.", "These energies put the crystal 7 meV per atom above its competing phases of other formulas, which is within the functional's error, so it is taken as level with them, which narrows the chemical potentials' range or fixes them.", "The remaining notes are on the crystal's structure and ground state.", "At its size, the gap in r²SCAN is typically 20 to 40% too narrow, by our tests, and can be under half the real one."]}, "run_times": {"this_property": ["Our DFT code, r²SCAN single point (32 atoms, 18 k-points): 14 s on 16 vCPUs (AMD EPYC).", "Our DFT code, HSE06 single point with band energies (32 atoms, 16 k-points, bands at 7 k-points): 7.6 min on 32 vCPUs (AMD EPYC).", "Our DFT code, r²SCAN single point with band energies (32 atoms, 32 k-points, bands at 4 k-points): 20 s on 16 vCPUs (AMD EPYC).", "Our DFT code, r²SCAN DFPT Γ-point phonons, permittivity and Born charges with their ground state (32 atoms, 40 k-points, 105-point k-mesh for the density and further k-points of its own for the field's response): 24 min on 16 vCPUs (AMD EPYC).", "pydefect, finite-size charge corrections, 7 runs: 2 to 3 s each on 4 vCPUs (AMD EPYC), summing to 19 s.", "Its runs, timed or not, include those on the perfect crystal, and any on an element, but not those behind its hull of competing phases."]}}